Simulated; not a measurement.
{"formula": "Nd2Br5", "space_group": "P2_1/m", "property": "refractive index and optical absorption", "method": {"name": "r²SCAN+rVV10 by independent particles, moved to HSE06's gap, without excitons, local fields, phonons or spin–orbit coupling", "program": "our DFT code", "known_error": "We have no test on magnets or with 4f electrons held in the core, and in our tests on 54 other crystals with direct gaps over 1.2 eV, it missed the refractive index measured below the gap by 3% on average."}, "notes": ["In a magnet one shift for all transitions is crude, and those within an ion's own shell, which colour many such crystals, are missing. The 4f electrons of Nd are held in the core, so every transition from or to them is missing, and the real crystal can absorb light below these onsets.", "The onsets share the error of HSE06's gap. We have no test on such magnets, and in our tests on 44 magnetic insulators of 3d metals HSE06 missed the measured gap by 0.7 eV on average.", "The remaining notes are on the crystal's structure and ground state.", "Nd is calculated as trivalent, with its 4f electrons held in the core, so their moment and levels are left out. Its PAW file is pslibrary's, regenerated with an added f projector that was set by agreement with VASP.", "Nd is really divalent in salts such as its diiodide, but is held trivalent here. This crystal's salt-forming anions can't take three electrons from each Nd, so it may really hold Nd²⁺, with another gap, volume and energy, or lie above a mixture that does.", "r²SCAN+rVV10 can choose the wrong magnetic order, or give one to a crystal that really has none."], "caution": "The crystal's structure or ground state is in some doubt; see the notes after the results.", "structure": {"cell": {"a": 7.807, "b": 4.135, "c": 13.269, "beta": 90.87}, "sites": [["Nd", "2e", 0.0769, 0.25, 0.3407], ["Nd", "2e", 0.5791, 0.25, 0.8396], ["Br", "2e", 0.1482, 0.25, 0.1188], ["Br", "2e", 0.1675, 0.25, 0.7279], ["Br", "2e", 0.4559, 0.25, 0.3224], ["Br", "2e", 0.6496, 0.25, 0.0702], ["Br", "2e", 0.8074, 0.25, 0.5099]], "relaxed_in": "r²SCAN+rVV10", "starting_structure": "a guess, made by putting other elements into another crystal's structure, and relaxing or resizing it with learned potentials"}, "values": {"refractive_index_at_long_wavelengths": 2.33, "electronic_permittivity": 5.45, "refractive_index_at_589_nm": 2.36, "refractive_index_at_589_nm_by_polarisation": {"along a": 1.93, "along c": 2.2, "along b": 2.88}, "birefringence_at_long_wavelengths": 0.318, "birefringence_at_589_nm": 0.953, "abbe_number": null, "onset_of_direct_absorption_at_1_per_μm_eV": 1.13, "onset_above_band_gap_eV": 0.21, "onset_of_direct_absorption_at_10_per_μm_eV": 1.9, "direct_absorption_at_589_nm_per_μm": 15, "efficiency_of_an_ideal_solar_cell_0.5_μm_thick_by_direct_absorption_percent": 23.2}, "ground_state": {"method": "r²SCAN+rVV10", "program": "our DFT code", "energy_above_hull_meV_per_atom": 0, "magnetic_order_without_4f_moments": "antiferromagnetic", "kind_of_order_is_decided_in_this_method": false}, "notes_on_the_results": {"notes": ["Every transition is moved up by 0.33 eV, which makes the least direct gap 1.05 eV, as in HSE06. The band gap in HSE06 is 0.92 eV, and without phonons nothing is absorbed between the two.", "The transition across r²SCAN+rVV10's least direct gap is forbidden or nearly so: its Kane energy 2|p|²/m is under 0.01 eV. No transition at that point up to 3.0 eV higher has a mean Kane energy of 1 eV.", "Some polarisation reaches 1 per μm at 1.12 eV, and at 1.91 eV all of them do, a spread of 0.79 eV. The first polarisation lies at 8° from a and the last at 33° from c, 66° apart. In between, the strongest absorption falls back to 0.15 per μm, at 1.52 eV.", "Up to 8 eV, the mean ε₂, smoothed by 0.1 eV, has peaks of 1.0 at 1.2 eV, 3.0 at 2.0 eV, 3.1 at 2.8 eV and 8.8 at 7.2 eV.", "Light of 589 nm lies above the direct gap, so the index there is the real part of a complex one, which we haven't tested and which can change fast with the wavelength. The mean index doesn't rise from 656 nm to 486, where it is 2.73 and 2.21, so it has no Abbe number.", "Sunlight (AM1.5G) offers 52.1 mA/cm² above the band gap of 0.92 eV, of which a film 500 nm thick on a mirror, with no reflection at its front, absorbs 40.3 by direct transitions. With only the radiative loss of a perfect absorber with that gap, a film's efficiency would be 23.2%.", "The remaining notes are on the crystal's structure and ground state.", "The magnetic order is undecided, since the lowest states are too close to rank with confidence.", "The gap depends on the order: in r²SCAN+rVV10 and on the same k-points, another state, with a net moment of 1.0 μB per formula unit, has a gap that is 0.24 eV narrower."]}, "run_times": {"this_property": ["Our DFT code, HSE06 single point with band energies (28 atoms, 15 k-points, bands at 9 k-points, spin-polarised): 24 min on 32 vCPUs (Intel Xeon).", "Our DFT code, r²SCAN+rVV10 single point with independent-particle optics (28 atoms, 48 k-points, 24-point k-mesh for the optics, 303 bands, k·p interpolation between the k-points, spin-polarised): 6.8 min on 16 vCPUs (Intel Xeon).", "Our DFT code, r²SCAN+rVV10 single point with independent-particle optics (28 atoms, 48 k-points, 1 k-point for the optics, 85 empty bands, spin-polarised): 2.8 min on 16 vCPUs (Intel Xeon).", "Together these used 15 vCPU-hours."]}}